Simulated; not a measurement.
{"formula": "GdBi4O8", "space_group": "Cm", "property": "effective masses", "method": {"name": "HSE06 without spin–orbit coupling or phonons, as the bare bands' conductivity masses, averaged over each edge's carriers at 300 K", "program": "dft"}, "notes": ["The masses are averaged over any magnetic domains, with the moments held in their order, which a real crystal may have lost at 300 K.", "Spin–orbit coupling on its heavy atoms can change the masses markedly.", "The remaining notes are on the crystal's structure and ground state.", "The ground state's two gaps alone don't show whether spin–orbit coupling has inverted the bands.", "Without a U, r²SCAN can turn an insulating oxide or halide with moments into a metal.", "r²SCAN can choose the wrong magnetic order in a metal."], "caution": "Some of these results are doubtful; see the notes after them.", "structure": {"cell": {"a": 13.499, "b": 3.713, "c": 9.882, "beta": 120.76}, "sites": [["Gd", "2a", 0, 0, 0], ["Bi", "2a", 0.1596, 0, 0.745], ["Bi", "2a", 0.3866, 0, 0.6293], ["Bi", "2a", 0.5451, 0, 0.359], ["Bi", "2a", 0.7721, 0, 0.1842], ["O", "2a", 0.1568, 0, 0.5128], ["O", "2a", 0.1887, 0, 0.0297], ["O", "2a", 0.3491, 0, 0.3372], ["O", "2a", 0.3925, 0, 0.8593], ["O", "2a", 0.5654, 0, 0.6393], ["O", "2a", 0.6041, 0, 0.1789], ["O", "2a", 0.9311, 0, 0.1724], ["O", "2a", 0.9808, 0, 0.7396]], "relaxed_in": "r²SCAN", "starting_structure": "a calculated one from the Materials Project"}, "values": {"electron_mass_mₑ": 1.0, "electron_mass_in_the_lightest_direction_mₑ": 0.39, "electron_mass_in_the_heaviest_direction_mₑ": 8.9, "electron_density_of_states_mass_mₑ": 2.1, "effective_density_of_conduction_states_at_300_K_per_cm3": 7.6e+19, "hole_mass_mₑ": 0.93, "hole_mass_in_the_lightest_direction_mₑ": 0.36, "hole_mass_in_the_heaviest_direction_mₑ": 8.2, "hole_density_of_states_mass_mₑ": 2.2, "effective_density_of_valence_states_at_300_K_per_cm3": 8e+19}, "ground_state": {"method": "r²SCAN", "program": "dft", "energy_above_hull_meV_per_atom": 111, "magnetic_order": "antiferromagnetic", "kind_of_order_is_decided_in_this_method": false}, "notes_on_the_results": {"notes": ["Electrons at 300 K, from the DFT code's levels in HSE06, without spin–orbit coupling, which isn't set up here for magnets. The sums are on a k-mesh of 1,280 points, calculated only where there are carriers. HSE06's levels were found at 503 distinct points, and give a gap of 0.59 eV.", "Over all their valleys, the conductivity mass is 0.39 mₑ along b, 4.33 at 18° from the normal to the ab plane and 8.86 at 18° from a, with a harmonic mean of 1.04. The density-of-states mass is 2.09 mₑ, and so the complexity factor is 2.9, which is that mass over the conductivity mass's harmonic mean in all three directions, both unrounded, to the power 3/2. Among the calculated states within 0.1 eV of the edge, the next band of its spin lies at least 2.44 eV higher at the same wavevector. At the centre of the edge's valley, the two are 2.94 eV apart.", "HSE06 can misplace one valley, or one part of a long or heavy one, against another by 0.1 eV. The assured values, the least that such an error leaves, are 1.86 mₑ for the density-of-states mass and 2.7 for the complexity factor, with no valley beyond 0.2 eV moved towards the edge. They also allow for a tilt of the band by up to 0.1 eV between the edge and states far from it. Within such an error, in any valley, the conductivity mass is about 0.97 to 1.04 mₑ as the harmonic mean, 0.38 to 0.39 in the lightest direction and 5.06 to 8.86 in the heaviest.", "The magnetic cell is twice as large as the crystal's primitive cell. That folds the bands, so the next band can be the same one, brought from another wavevector.", "Holes at 300 K, from the DFT code's levels in HSE06, without spin–orbit coupling, which isn't set up here for magnets. The sums are on a k-mesh of 1,280 points, calculated only where there are carriers. HSE06's levels were found at 491 distinct points, and give a gap of 0.59 eV.", "Over all their valleys, the conductivity mass is 0.36 mₑ along b, 3.48 at 13° from the normal to the ab plane and 8.23 at 13° from a, with a harmonic mean of 0.93. The density-of-states mass is 2.17 mₑ, and so the complexity factor is 3.6, which is that mass over the conductivity mass's harmonic mean in all three directions, both unrounded, to the power 3/2. Among the calculated states within 0.1 eV of the edge, the next band of its spin lies at least 0.73 eV lower at the same wavevector. At the centre of the edge's valley, the two are 0.85 eV apart.", "HSE06 can misplace one valley, or one part of a long or heavy one, against another by 0.1 eV. The assured values, the least that such an error leaves, are 1.89 mₑ for the density-of-states mass and 3.1 for the complexity factor, with no valley beyond 0.2 eV moved towards the edge. They also allow for a tilt of the band by up to 0.1 eV between the edge and states far from it. Within such an error, in any valley, the conductivity mass is about 0.89 to 0.93 mₑ as the harmonic mean, 0.36 in the lightest direction and 4.64 to 8.23 in the heaviest.", "The masses are averaged over any magnetic domains, with the moments held in their order, which a real crystal may have lost at 300 K. Among opposed moments, carriers in the magnetic shell's own bands disturb the spins as they move, which these bands leave out. That can make them several times heavier, above all with spin ½.", "The remaining notes are on the crystal's structure and ground state.", "The magnetic order is undecided, since the lowest states are too close to rank with confidence."], "on_the_method": {"known_error": "We have no test on magnets or on so narrow a gap, and in our tests on 15 crystals without moments and with gaps over 1 eV, HSE06's electron masses were typically 10% from the measured ones, while holes' are less sure."}}, "run_times": {"this_property": ["HSE06 single point with band energies, 137 runs (26 atoms, 45 k-points, spin-polarised): from 2.0 min (bands at 8 k-points) to 5.4 min (bands at 7 k-points) on 32 vCPUs, summing to 6.7 h.", "PBEsol+U single point, 2 runs (26 atoms, 6 k-points, spin-polarised): 8 to 15 s each on 4 vCPUs.", "PBEsol+U search for the lowest filling of the orbitals (26 atoms, 6 k-points, spin-polarised, light settings): 18 s on 4 vCPUs (Intel Xeon 6975P-C).", "HSE06 single point with band energies (26 atoms, 45 k-points, bands at 5 k-points, spin-polarised): 12 min on 32 vCPUs (AMD EPYC).", "Together these used 220 vCPU-hours."]}}